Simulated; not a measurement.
{"formula": "Rb3Ag2FeF9", "space_group": "P-3m1", "property": "electric field gradients and quadrupole couplings", "method": {"name": "r²SCAN+U (U = 2.5 eV on Fe)", "program": "dft", "known_error": "In our tests on 74 crystals, none a known magnet or with a U, 83 quadrupole couplings lay typically 10% from the measured ones, but small ones can be far off, and in four salts with nearly degenerate d orbitals Fe's Mössbauer splittings were mostly 1.6 to 3 times too large."}, "notes": ["The gradients are for atoms at rest. Vzz is the tensor's principal value of largest size. A coupling is the size of eQVzz/h, for the isotope's tabulated quadrupole moment Q (Stone, IAEA, INDC(NDS)-0833, 2021). A site's number counts its element's sites in the structure's order.", "The gradients are those of the magnetic state, whose order, uneven filling of the orbitals or slight distortion can give a site a gradient or an asymmetry that the structure's symmetry forbids. Where it makes a site's atoms differ, the largest is given. An NQR line leaves out the hyperfine field of that order, which would split it.", "The remaining notes are on the crystal's structure and ground state.", "r²SCAN+U can choose the wrong magnetic order, or give one to a crystal that really has none."], "caution": "Some of these results are doubtful; see the notes after them.", "structure": {"cell": {"a": 6.119, "c": 7.535}, "sites": [["Rb", "1a", 0, 0, 0], ["Rb", "2d", "1/3", "2/3", 0.3129], ["Ag", "2d", "1/3", "2/3", 0.8218], ["Fe", "1b", 0, 0, 0.5], ["F", "3e", 0.5, 0, 0], ["F", "6i", 0.1501, 0.8499, 0.6475]], "relaxed_in": "r²SCAN+U (U = 2.5 eV on Fe)", "starting_structure": "a calculated one from the Alexandria database"}, "values": {"sites": {"Rb1": {"Vzz_1e21_V_per_m2": 1.21, "asymmetry": 0.0, "Vzz_axis": "along c", "isotope": "87Rb", "quadrupole_coupling_size_MHz": 3.91, "highest_NQR_line_MHz": 1.96}, "Rb2": {"Vzz_1e21_V_per_m2": -0.85, "asymmetry": 0.0, "Vzz_axis": "along c", "isotope": "87Rb", "quadrupole_coupling_size_MHz": 2.74, "highest_NQR_line_MHz": 1.37}, "Ag": {"Vzz_1e21_V_per_m2": -0.2, "asymmetry": 0.0}, "Fe": {"Vzz_1e21_V_per_m2": 0.34, "asymmetry": 0.0}, "F1": {"Vzz_1e21_V_per_m2": 11.8, "asymmetry": 0.01}, "F2": {"Vzz_1e21_V_per_m2": 9.17, "asymmetry": 0.0}}}, "ground_state": {"method": "r²SCAN+U", "program": "dft", "energy_above_hull_meV_per_atom": 10, "magnetic_order": "ferrimagnetic"}, "notes_on_the_results": {"notes": ["At Ag, Fe, F1 and F2, a coarser mesh of k-points may change the gradient by up to a quarter, or by 0.04 × 10²¹ V/m² where it is small.", "The remaining notes are on the crystal's structure and ground state.", "The Fe ions lie on a symmetry axis and, by a rough count from the net moment, may have their d level partly filled. Uniform strains that split it led to no clearly lower state, but no run started from a Jahn–Teller distortion that alternates from ion to ion. So r²SCAN+U could have missed a gap that needs such a distortion, or an order of the orbitals or charges.", "The electrons with a U may settle in several states, and this is the lowest that a search found in this cell.", "The ground state's Fermi level lies about 0.3 eV below a gap of about 1.4 eV, with 1 hole between them for every 15 atoms.", "The crystal comes out as a metal with its U, which suits insulators: a U favours moments, and an order of charges or orbitals that would open a gap can be missed."]}, "run_times": {"this_property": ["r²SCAN+U single point with electric field gradients, 2 runs (15 atoms, spin-polarised): 29 s (972 k-points) and 39 s (448 k-points) on 16 vCPUs."]}}